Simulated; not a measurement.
{"material": "amorphous Si₅₉B₃₂Al₉ oxynitride with 6% N", "nominal_atomic_percent": {"Al": 3.28, "B": 11.67, "N": 3.81, "O": 59.73, "Si": 21.51}, "how_its_cells_were_made": "The learned potential PET-MAD-S 1.6 cooled 6 melts of about 99 atoms (starting temperature 4100 to 4500 K) at 110 to 120 K/ps, with its pressure corrected to DFT's, to 45% of their starting temperature, and then to 300 K in a few ps. VASP, in r²SCAN+rVV10 without spin, then relaxed each glass's atoms and volume at 0 K. Springs kept the hot anions from pairing. So fast a quench leaves more disorder than a real glass has, and the composition may really crystallise or unmix.", "cell": "Number 3 of 6. One cell's values scatter about the glass's.", "atoms_in_the_cell": {"Al": 3, "B": 11, "N": 4, "O": 57, "Si": 21}, "structure": {"method": "A learned potential's quench, last relaxed in r²SCAN+rVV10 by our DFT code.", "cubic_cell_side_angstrom": 10.94, "positions_angstrom": {"Al": [[0.96, 1.93, 3.07], [4.46, 9.25, 3.35], [5.66, 4.24, 8.82]], "B": [[1.88, 7.42, 10.16], [1.55, 3.48, 7.16], [1.04, 6.7, 4.27], [2.02, 10.32, 4.19], [8.92, 8.41, 6.28], [8.77, 4.72, 5.99], [2.87, 7.13, 5.79], [6.3, 10.61, 3.92], [10.53, 10.71, 4.02], [8.53, 0.38, 4.91], [0.66, 8.21, 6.34]], "N": [[1.47, 7.34, 5.5], [6.49, 0.83, 0.61], [9.83, 4.88, 9.77], [5.01, 0.07, 3.47]], "O": [[9.08, 1.35, 5.71], [9.19, 5.29, 7.16], [0.61, 3.54, 3.57], [4.4, 5.32, 8.49], [1.26, 2.62, 9.91], [1.31, 9.17, 7.1], [5.48, 0.31, 9.02], [10.25, 6.51, 1.03], [9.46, 2.85, 7.94], [10.24, 8.15, 6.39], [0.71, 9.95, 4.31], [1.34, 6.19, 10.3], [5.72, 3.44, 1.43], [1.1, 8.41, 9.61], [7.86, 5.7, 0.61], [3.34, 7.26, 7.06], [5.89, 6.52, 6.69], [4.17, 1.83, 5.43], [9.17, 4.82, 2.73], [0.69, 4.43, 7.62], [1.2, 0.07, 9.04], [1.49, 1.82, 1.45], [5.17, 2.87, 7.55], [6.32, 6.49, 4.1], [3.18, 7.63, 10.53], [7.47, 4.72, 5.62], [3.31, 1.64, 8.77], [7.59, 9.96, 9.67], [3.75, 6.69, 4.82], [2.75, 3.82, 6.57], [9.71, 0.13, 8.1], [7.21, 0.43, 4.56], [4.04, 5.19, 2.57], [7.52, 0.85, 7.68], [5.49, 2.81, 9.9], [3.19, 3.61, 0.61], [8.24, 7.41, 2.61], [10.77, 6.1, 4.2], [10.57, 0.91, 3.35], [2.33, 0.77, 3.89], [3.31, 9.59, 8.86], [4.19, 7.82, 2.47], [8.22, 7.83, 5.24], [7.18, 4.87, 9.11], [6.38, 9.13, 3.76], [9.31, 10.27, 4.49], [3.8, 2.62, 2.99], [9.66, 4.03, 5.22], [8.18, 9.12, 7.19], [5.22, 7.81, 8.83], [3.01, 9.45, 4.3], [0.61, 4.24, 0.85], [5.0, 4.37, 5.37], [1.85, 6.59, 3.16], [7.9, 3.16, 0.0], [5.2, 9.46, 10.83], [1.24, 2.14, 7.34]], "Si": [[6.26, 10.65, 10.39], [3.96, 1.31, 3.91], [0.04, 5.49, 10.93], [4.2, 3.74, 1.88], [8.86, 6.13, 1.81], [6.5, 2.44, 0.4], [6.13, 5.56, 5.43], [1.7, 1.56, 8.79], [4.22, 3.25, 6.19], [1.65, 3.06, 0.48], [10.34, 4.56, 3.85], [1.71, 9.54, 8.61], [10.08, 4.36, 8.15], [4.7, 6.73, 7.77], [8.21, 10.36, 8.24], [4.87, 1.73, 8.8], [3.48, 6.57, 3.19], [4.24, 8.65, 9.81], [8.19, 4.66, 10.34], [9.03, 1.43, 7.33], [7.35, 7.73, 3.92]]}}, "density": {"method": "The volume that VASP's r²SCAN+rVV10 gave after the learned potential's quench.", "known_error": "It was 4% from the measured density (root mean square) in 45 oxide glasses and dense films.", "g_per_cm3": 2.23}, "thermal_conductivity": {"method": "Calculated by the harmonic theory of Allen and Feldman, in r²SCAN+rVV10 without spin, by our plane-wave PAW DFT code. That relaxed the cell's atoms again at its volume, to 0.003 eV/Å, and found its force constants by perturbation theory, at 500 eV and Γ. They were interpolated to 4×4×4 wavevectors, with the long-ranged forces of the Born charges. A mode's diffusivity sums its couplings to the others by the heat flux, and we gave that sum's delta function a Gaussian's standard deviation of 1.8 meV, which is four spacings of the lower half of the modes. The modes have Bose–Einstein statistics, and the structure is frozen at every temperature. Anharmonicity, the long free paths of sound waves, any electrons' heat and a film's interfaces are left out.", "known_error": "It usually reads low, and it failed its check on films. For about 55 bulk oxide glasses at room temperature, it gave a median 0.8 of the measured value, and 0.65 to 1.1 for eight in ten. About a quarter of those were measured as diffusivities, which we multiplied by our own heat capacities. For 19 oxide and nitride films the median was 0.8 too, but that range was 0.5 to 1.6, and it predicted the changes between one laboratory's films no better than assuming none. In–Zn and In–Ga–Zn oxides read 0.45 to 0.75, and no oxide of Hf or Zr could be checked. Other temperatures are nearly unchecked, and the cold values can be much lower still, as Si₃N₄'s was at 100 K.", "at_300_k_w_per_m_k": 0.802, "along_x_y_and_z_at_300_k_w_per_m_k": [0.9, 0.836, 0.671], "by_temperature_w_per_m_k": {"100 K": 0.376, "150 K": 0.534, "200 K": 0.649, "250 K": 0.735, "300 K": 0.802, "400 K": 0.898, "500 K": 0.96, "600 K": 1.0}}, "dielectric_response": {"method": "Perturbation theory in r²SCAN+rVV10 by our DFT code, on a shifted 2×2×2 mesh, with the ions' part from the harmonic modes at Γ. One soft mode can dominate that part in a cell.", "known_error": "These weren't themselves checked against measurements. In 356 oxide cells both constants were a median 2% above those of a method in VASP, whose static constant erred by about 25% against measured oxides. That one was 1.6 to 1.8 times too high for five of nine films with much La or Zr, and only 0.4 to 0.6 of the four highest measured constants, those of Nb₂O₅, SrTa₂O₆, LaLuO₃ and a bismuth borate.", "electronic_dielectric_constant": 2.29, "static_dielectric_constant": 4.05, "mean_born_charges_e": {"Al": 2.58, "B": 2.23, "N": -1.88, "O": -1.61, "Si": 3.19}}, "run_times": ["r²SCAN+rVV10 relaxation, perturbation theory with a field and Allen–Feldman sums in our DFT code (96 atoms): 387 s on 16 vCPUs (AMD EPYC)."]}